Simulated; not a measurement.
{"formula": "LaMgIr2Ge2", "space_group": "P-3m1", "property": "plasma frequency and Fermi velocity", "method": {"name": "r²SCAN", "program": "The DFT code and BoltzTraP2 26.3.1", "known_error": "In our tests on 28 metals, its plasma frequencies missed the measured ones by 13% in the median and were mostly too high, most of all in the magnets Fe and FeSn, at 1.7 and 2.6 times the measured."}, "notes": ["BoltzTraP2 interpolated the bands from 238 irreducible k-points. The sums over the Fermi surface are at 300 K, without spin–orbit coupling. The plasma frequency is Drude's, unscreened. All electrons are taken to have one mean free path λ, which isn't calculated. Correlations that make electrons heavier are left out."], "caution": "The crystal's structure or ground state is in some doubt; see the notes after the results.", "structure": {"cell": {"a": 4.325, "c": 7.045}, "sites": [["La", "1a", 0, 0, 0], ["Mg", "1b", 0, 0, 0.5], ["Ir", "2d", "1/3", "2/3", 0.3095], ["Ge", "2d", "1/3", "2/3", 0.6941]], "relaxed_in": "r²SCAN", "starting_structure": "a calculated one from the Alexandria database"}, "values": {"plasma_frequency_eV": 5.12, "rms_fermi_velocity_1e5_m_per_s": 5.57, "resistivity_times_mean_free_path_1e-16_ohm_m2": 11.7, "lowest_plasma_frequency_eV": 2.8, "highest_plasma_frequency_eV": 5.95, "resistivity_times_mean_free_path_along_best_axis_1e-16_ohm_m2": 9.18, "resistivity_times_mean_free_path_along_worst_axis_1e-16_ohm_m2": 26.6}, "ground_state": {"method": "r²SCAN", "program": "dft", "energy_above_hull_meV_per_atom": 76, "magnetic_order": "none"}, "notes_on_the_results": {"notes": ["The plasma frequency is 5.95 eV in the ab plane and 2.80 along c, with a root mean square of 5.12. On their own k-mesh, these sums have 0.61 states per eV and atom at the Fermi level.", "The resistivity times λ is 9.18 × 10⁻¹⁶ Ω m² in the ab plane and 26.6 along c, with a harmonic mean of 11.7.", "The remaining notes are on the crystal's structure and ground state.", "Started from a learned potential's guess instead, DFT relaxes the crystal into another form, with space group P-3m1 and 18.85 Å³ per atom, which is 40 meV per atom lower, and which the energy above the hull doesn't count."]}, "run_times": {"this_property": ["r²SCAN single point with band energies, 2 runs (6 atoms, 450 k-points): 13 s (bands at 94 k-points) and 19 s (bands at 238 k-points) on 4 vCPUs (AMD EPYC).", "r²SCAN single point with band energies (6 atoms, 450 k-points, bands at 320 k-points): 9 s on 16 vCPUs (AMD EPYC).", "BoltzTraP2, band interpolation and Boltzmann transport, 2 runs (6 atoms, 5 bands): 7 s (94 irreducible k-points) and 9 s (238 irreducible k-points) on 4 vCPUs (Intel Xeon).", "Together these used 5.6 vCPU-minutes."]}}